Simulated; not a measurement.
{"formula": "SrTc2F11", "space_group": "I4/mcm", "property": "electric field gradients and quadrupole couplings", "method": {"name": "r²SCAN", "program": "dft", "known_error": "In our tests on 74 crystals, none a known magnet or with a U, 83 quadrupole couplings lay typically 10% from the measured ones, but small ones can be far off, and in four salts with nearly degenerate d orbitals Fe's Mössbauer splittings were mostly 1.6 to 3 times too large."}, "notes": ["The gradients are for atoms at rest. Vzz is the tensor's principal value of largest size. A coupling is the size of eQVzz/h, for the isotope's tabulated quadrupole moment Q (Stone, IAEA, INDC(NDS)-0833, 2021). A site's number counts its element's sites in the structure's order.", "The gradients are those of the magnetic state, whose order, uneven filling of the orbitals or slight distortion can give a site a gradient or an asymmetry that the structure's symmetry forbids. Where it makes a site's atoms differ, the largest is given. An NQR line leaves out the hyperfine field of that order, which would split it.", "The remaining notes are on the crystal's structure and ground state.", "r²SCAN can choose the wrong magnetic order, or give one to a crystal that really has none."], "caution": "The crystal's structure or ground state is in some doubt; see the notes after the results.", "structure": {"cell": {"a": 8.973, "c": 10.783}, "sites": [["Sr", "4a", 0, 0, 0.25], ["Tc", "8h", 0.1587, 0.6587, 0], ["F", "4d", 0, 0.5, 0], ["F", "8h", 0.3019, 0.8019, 0], ["F", "32m", 0.0552, 0.232, 0.3747]], "relaxed_in": "r²SCAN", "starting_structure": "a calculated one from the Alexandria database"}, "values": {"sites": {"Sr": {"Vzz_1e21_V_per_m2": 2.92, "asymmetry": 0.04, "Vzz_axis": "along c", "isotope": "87Sr", "quadrupole_coupling_size_MHz": 21.5, "highest_NQR_line_MHz": 3.59}, "Tc": {"Vzz_1e21_V_per_m2": -11.7, "asymmetry": 0.61, "isotope": "99Tc", "quadrupole_coupling_size_MHz": 36.4, "highest_NQR_line_MHz": 5.88}, "F1": {"Vzz_1e21_V_per_m2": 13.7, "asymmetry": 0.65}, "F2": {"Vzz_1e21_V_per_m2": 12.7, "asymmetry": 0.42}, "F3": {"Vzz_1e21_V_per_m2": 11.5, "asymmetry": 0.22}}}, "ground_state": {"method": "r²SCAN", "program": "dft", "energy_above_hull_meV_per_atom": 0, "magnetic_order": "antiferromagnetic", "kind_of_order_is_decided_in_this_method": false}, "notes_on_the_results": {"notes": ["The remaining notes are on the crystal's structure and ground state.", "In its magnetic order, a distortion shifts atoms by up to 0.01 Å, which is averaged out in the structure that is given.", "Without a U, the gap in r²SCAN of a compound with moments on an open d shell can be several times too narrow."]}, "run_times": {"this_property": ["r²SCAN single point with electric field gradients (56 atoms, 96 k-points, spin-polarised): 2.4 min on 16 vCPUs (Intel Xeon)."]}}